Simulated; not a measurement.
{"formula": "SrMg5Cu2", "space_group": "Immm", "property": "electric field gradients and quadrupole couplings", "method": {"name": "r²SCAN", "program": "dft", "known_error": "In our tests on 74 crystals, 83 quadrupole couplings of various elements lay typically 10% from the measured ones, and within 25% four times in five, though small ones can be far off."}, "notes": ["The gradients are for atoms at rest. Vzz is the tensor's principal value of largest size. A coupling is the size of eQVzz/h, for the isotope's tabulated quadrupole moment Q (Stone, IAEA, INDC(NDS)-0833, 2021). A site's number counts its element's sites in the structure's order."], "caution": "Some of these results are doubtful; see the notes after them.", "values": {"sites": {"Sr": {"Vzz_1e21_V_per_m2": 4.84, "asymmetry": 0.1, "isotope": "87Sr", "quadrupole_coupling_size_MHz": 35.7, "highest_NQR_line_MHz": 5.94}, "Mg1": {"Vzz_1e21_V_per_m2": -1.48, "asymmetry": 0.21, "isotope": "25Mg", "quadrupole_coupling_size_MHz": 7.12, "highest_NQR_line_MHz": 2.12}, "Mg2": {"Vzz_1e21_V_per_m2": -0.83, "asymmetry": 0.88, "isotope": "25Mg", "quadrupole_coupling_size_MHz": 4.01, "highest_NQR_line_MHz": 1.08}, "Cu": {"Vzz_1e21_V_per_m2": -0.75, "asymmetry": 0.69, "Vzz_axis": "along b", "isotope": "63Cu", "quadrupole_coupling_size_MHz": 3.99, "highest_NQR_line_MHz": 2.15}}}, "structure": {"cell": {"a": 4.29, "b": 8.14, "c": 10.368}, "sites": [["Sr", "2a", 0, 0, 0], ["Mg", "2d", 0.5, 0, 0.5], ["Mg", "8l", 0, 0.1856, 0.3374], ["Cu", "4j", 0.5, 0, 0.2482]], "relaxed_in": "r²SCAN", "starting_structure": "a calculated one from the Alexandria database"}, "ground_state": {"method": "r²SCAN", "program": "dft", "energy_above_hull_meV_per_atom": 46, "magnetic_order": "none"}, "notes_on_the_results": {"notes": ["At Cu, a coarser mesh of k-points changes the gradient by 7%.", "By Löwdin's projections, Cu's d orbitals hold 9.86 electrons, and dxy + dx²−y² − (dxz + dyz)/2 − dz² is 0.00, with z along the axis of Vzz. These counts move charge from anions to cations, so they compare only between sites with like neighbours, and to about 0.03 electron. A positive imbalance makes Vzz more positive, but uneven p orbitals, which aren't counted, often outweigh it.", "At Sr, Mg1 and Mg2, a coarser mesh of k-points may change the gradient by up to a quarter, or by 0.04 × 10²¹ V/m² where it is small.", "Where the asymmetry is near 1, Vzz's sign and axis say little."]}, "run_times": {"this_property": ["r²SCAN single point with electric field gradients, 2 runs (8 atoms): 10 s (1,080 k-points) and 18 s (2,304 k-points) on 16 vCPUs (AMD EPYC).", "r²SCAN single point (8 atoms, 540 k-points): 27 s on 4 vCPUs (AMD EPYC).", "Together these used 9.3 vCPU-minutes."]}}